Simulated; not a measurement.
{"formula": "CsLi6BiO6", "space_group": "R-3m", "property": "band gap", "method": {"name": "HSE06, without phonons or spin–orbit coupling, but for the values that name the coupling", "program": "dft", "known_error": "In our tests on 150 semiconductors to which it gave 1 to 4 eV, HSE06 missed the measured gap by 0.3 eV on average, and was up to about 1 eV too narrow in ionic ones."}, "notes": ["The change that spin–orbit coupling makes to the gap is from HSE06 made self-consistent with it.", "Coordinates of k are in the reciprocal axes of the conventional cell."], "structure": {"cell": {"a": 8.535, "c": 7.417}, "sites": [["Cs", "3a", 0, 0, 0], ["Li", "18g", 0.3434, 0, 0.5], ["Bi", "3b", 0, 0, 0.5], ["O", "18h", 0.1232, 0.8768, 0.652]], "relaxed_in": "r²SCAN", "starting_structure": "a calculated one, made by putting other elements into a structure from the Materials Project or the Crystallography Open Database and relaxing it with the learned potential PET-OMat"}, "values": {"band_gap_eV": 3.23, "gap_type": "indirect", "valence_top_at": "zone-boundary point k = (0.5, 0, 0.5)", "conduction_bottom_at": "Γ", "least_direct_gap_eV": 3.32, "least_direct_gap_at": "Γ", "band_gap_with_spin_orbit_eV": 3.26, "least_direct_gap_with_spin_orbit_eV": 3.37}, "ground_state": {"method": "r²SCAN", "program": "dft", "energy_above_hull_meV_per_atom": 0, "band_gap_eV": 2.29, "band_gap_with_spin_orbit_eV": 2.33, "magnetic_order": "none"}, "run_times": {"this_property": ["HSE06 single point with band energies, 2 runs (14 atoms, bands at 1 k-point): 12 s (4×4×4 k-mesh) and 14 s (3×3×3 k-mesh) on 16 vCPUs (Intel Xeon).", "HSE06+SOC single point with band energies (14 atoms, 3×3×3 k-mesh, bands at 1 k-point): 42 s on 16 vCPUs (AMD EPYC).", "Together these used 18 vCPU-minutes."]}}